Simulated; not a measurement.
{"formula": "W2Ir3Ga", "space_group": "P4/mmm", "property": "electric field gradients and quadrupole couplings", "method": {"name": "r²SCAN", "program": "dft", "known_error": "These runs use's own PAW data, which differ from the ground state's."}, "notes": ["The gradients are for atoms at rest. Vzz is the tensor's principal value of largest size. A coupling is the size of eQVzz/h, for the isotope's tabulated quadrupole moment Q (Stone, IAEA, INDC(NDS)-0833, 2021). A site's number counts its element's sites in the structure's order.", "Spin–orbit coupling is left out, which can move the gradients at and beside W and Ir. In our tests it moved some heavy elements' by next to nothing, and Bi's in Bi₂Se₃ by over half.", "We haven't compared a gradient at W with measurement, so the known error doesn't cover it."], "caution": "Some of these results are doubtful; see the notes after them.", "values": {"sites": {"W": {"Vzz_1e21_V_per_m2": 6.99, "asymmetry": 0.0}, "Ir1": {"Vzz_1e21_V_per_m2": -7.31, "asymmetry": 0.0, "Vzz_axis": "along c", "isotope": "191Ir", "quadrupole_coupling_size_MHz": 144, "highest_NQR_line_MHz": 72.1}, "Ir2": {"Vzz_1e21_V_per_m2": 15.0, "asymmetry": 0.0, "Vzz_axis": "along c", "isotope": "191Ir", "quadrupole_coupling_size_MHz": 295, "highest_NQR_line_MHz": 148}, "Ga": {"Vzz_1e21_V_per_m2": -2.54, "asymmetry": 0.0, "isotope": "69Ga", "quadrupole_coupling_size_MHz": 10.5, "highest_NQR_line_MHz": 5.25}}}, "structure": {"cell": {"a": 2.801, "c": 11.108}, "sites": [["W", "2g", 0, 0, 0.1739], ["Ir", "1c", 0.5, 0.5, 0], ["Ir", "2h", 0.5, 0.5, 0.3431], ["Ga", "1b", 0, 0, 0.5]], "relaxed_in": "r²SCAN", "starting_structure": "a calculated one from the Alexandria database"}, "ground_state": {"method": "r²SCAN", "program": "dft", "energy_above_hull_meV_per_atom": 12, "magnetic_order": "none"}, "notes_on_the_results": {"notes": ["By Löwdin's projections in the DFT code, Ir1's d orbitals hold 7.87 electrons, and dxy + dx²−y² − (dxz + dyz)/2 − dz² is +0.02, with z along the axis of Vzz; Ir2's d orbitals hold 8.01 electrons, and dxy + dx²−y² − (dxz + dyz)/2 − dz² is −0.03, with z along the axis of Vzz. These counts move charge from anions to cations, so they compare only between sites with like neighbours, and to about 0.03 electron. A positive imbalance makes Vzz more positive, but uneven p orbitals, which aren't counted, often outweigh it.", "The gradient at Ir1 and Ir2 is less sure than the known error says.", "At W and Ga, a coarser mesh of k-points may change the gradient by up to a quarter, or by 0.04 × 10²¹ V/m² where it is small."]}, "run_times": {"this_property": ["r²SCAN single point with electric field gradients (6 atoms, 4,410 k-points): 56 s on 4 vCPUs (Intel Xeon).", "r²SCAN single point with electric field gradients on a coarser k-mesh as a check (6 atoms, 2,048 k-points): 35 s on 4 vCPUs (Intel Xeon).", "r²SCAN single point (6 atoms, 972 k-points): 17 s on 4 vCPUs (AMD EPYC).", "Together these used 7.2 vCPU-minutes."]}}